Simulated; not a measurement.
{"compound": "Cu(C14H20O2)2", "formula": "C28H40CuO4", "g_per_mol": 504.2, "ligands_with_charges_guessed_from_their_bond_lengths": {"C14H20O2": "CC(C)(C)C1=CC=C(C(C)(C)C)C(=O)C1=O, bound by 2 O"}, "crystal": "The start is a measured structure (at 110 K, Victor I. Ovcharenko et al., 2007, doi:10.1021/ja072463b; COD 4109815). As it's used here, it's in P2_1/c and is made of molecules, with 2 C28H40CuO4 in a primitive cell.", "method": "Plane-wave PAW DFT in VASP 6.6.1, at 520 eV, without spin–orbit coupling. rev-vdW-DF2 relaxed the crystal, with its cell and in its starting symmetry unless a mode at Γ proved clearly unstable, and the free molecule. r²SCAN-D4, r²SCAN+rVV10 and, in all but the dearest crystals, PBE0-D4 are single points on those structures. The compound is taken to stay this crystal and to evaporate whole: melting, other crystal forms, the loss of a ligand and decomposition weren't calculated, so a value doesn't show that it can be sublimed. Each molecule is in a cube that keeps it over 9 Å from its images, with a dipole correction. The crystal's k-mesh is 2×2×2 for its energies, in a primitive cell of 9.8×11.5×11.9 Å, and repeats over at least 10.5 Å for its relaxation. PBE0's exact exchange is cut off at 7 Å in both phases. No larger or smaller molecule was tried in the vapour. Its vibrations weren't calculated, so it has no vapour pressure, and the crystal's stability is untested.", "known_errors": ["In a check against measurements, rev-vdW-DF2 met our marks for enthalpies and temperatures, but missed our mark for changes between like compounds. They're mostly halides, carbonyls, cyclopentadienyls and β-diketonates, with no amide or alkoxide. Some vibrations, single points and gases' shapes were redone after its first scores.", "On 69 measured crystals the enthalpy's mean error was 13% in rev-vdW-DF2, 13% in r²SCAN-D4, 19% in r²SCAN+rVV10 and 11% in PBE0-D4, with biases of +8%, +3%, +17% and +3%. Part of that is the measurements', as two of one compound differ by 13% on average, in the 39 that have several. In rev-vdW-DF2 the change between 92 like pairs was off by 14 kJ/mol (81% of its mean size), with the right sign in 40 of the 53 changes of 10 kJ/mol or more.", "On 29, the kelvins at which a measured pressure is reached were off by 8%, 12%, 8% and 12%, in that order of methods, and the pressures by a mean 1.0, 1.6, 1.0 and 1.7 powers of ten. For the 16 metal-organics, hypothetical packings included, log10 of the calculated pressure over the measured one averaged +1.2, +1.9, +0.1 and +2.4, and 9 M(acac)3's entropies of sublimation were 12 to 20% too high, which r²SCAN+rVV10's high enthalpies offset.", "Hypothetical packings were off by 24% in 25 enthalpies and 15% in 6 temperatures, in rev-vdW-DF2. The worst temperature, ZrBr4's, was off by -44%.", "A second DFT program, our DFT code, repeated 44 early crystals' static energies on the same structures. It differed by a mean 1.5% in r²SCAN+rVV10, but was always lower in rev-vdW-DF2: by 4 to 7% for compounds with carbon, and by up to 18% for halides.", "In small crystals, 680 eV (six tested) or finer grids (five) moved the static energies by 0.6% at most. Another 3 Å on the least vacuum and the mesh's least repeat (eleven) moved them by up to 0.3%, or 2% in SbI3. A larger cell for the vibrations moved six crystals' entropies by up to 1.6%, and their lowest optical modes by up to 7%, but in 39 whose first cell had forces of over 0.04 eV/Å it moved the entropy by up to 6%, and in 17 of those a low mode by 10 to 58%. ", "For a random 30 early molecules of over 35 atoms, a longer search of the gas's shapes, from another seed, gained at most 0.6 kJ/mol (0.3% of the static energy). "], "spin": {"net_unpaired_electrons": "1", "about": "The lowest that was found in r²SCAN, for the molecule in its starting shape. It's held in both phases, with the crystal's molecules parallel.", "others_in_kJ_per_mol_above_it": {"3": 3}}, "sublimation": [{"change": "Cu(C14H20O2)2, crystal → Cu(C14H20O2)2, gas", "static_energy_kJ_per_mol": {"rev-vdW-DF2": 168.2, "r²SCAN-D4": 152.6, "r²SCAN+rVV10": 173.9, "PBE0-D4": 144.8, "range": "29.1 kJ/mol, 18% of their mean size"}, "enthalpy_at_298_K_kJ_per_mol_guessed_as_2RT_less": {"rev-vdW-DF2": 163.2, "r²SCAN-D4": 147.7, "r²SCAN+rVV10": 169.0, "PBE0-D4": 139.8, "range": "29.2 kJ/mol, 19% of their mean size"}}], "parts_of_the_first_static_energy_kJ_per_mol": {"parting_the_rigid_molecules_in_rev-vdW-DF2": 171.5, "their_relaxing_in_the_gas_in_rev-vdW-DF2": -3.4, "the_D4_term_of_r²SCAN-D4": 109.0, "the_D4_term_of_PBE0-D4": 173.4}, "in_rev-vdW-DF2": {"mean_bonds_Å": {"measured": {"Cu–O": 1.909}, "relaxed_crystal": {"Cu–O": 1.913}, "gas": {"Cu–O": 1.906}}, "crystal": {"density_g_per_cm3": 1.254, "short_contacts_between_molecules_Å": {"C···H": 2.75, "O···H": 2.48, "H···H": 2.22, "Cu···C": 3.5}, "space_group": "P2_1/c", "hall_symbol": "-P 2ybc", "cell_Å_and_degrees": [9.84, 11.503, 11.858, 90.0, 95.778, 90.0], "fractional_sites": "Cu 0.5000 0.0000 0.0000; O 0.6621 0.0879 0.0445; O 0.4397 0.1374 0.9196; C 0.7391 0.3821 0.9678; C 0.6160 0.4094 0.8992; C 0.6563 0.1929 0.0022; C 0.5299 0.2209 0.9314; C 0.7635 0.2764 0.0219; C 0.5085 0.3322 0.8793; C 0.9911 0.3536 0.1099; C 0.8548 0.2182 0.2184; C 0.9680 0.1453 0.0501; C 0.2509 0.3355 0.8679; C 0.3728 0.4855 0.7648; C 0.3723 0.2789 0.6981; C 0.8934 0.2491 0.0990; C 0.3773 0.3583 0.8036; H 0.8173 0.4495 0.9773; H 0.6082 0.4963 0.8619; H 0.9437 0.4301 0.1462; H 0.0250 0.3784 0.0273; H 0.0827 0.3308 0.1668; H 0.7989 0.2903 0.2543; H 0.9481 0.2021 0.2759; H 0.7906 0.1400 0.2167; H 0.9027 0.0676 0.0429; H 0.0611 0.1242 0.1062; H 0.9989 0.1662 0.9655; H 0.2385 0.2427 0.8861; H 0.1584 0.3666 0.8164; H 0.2596 0.3832 0.9489; H 0.3741 0.5458 0.8372; H 0.2782 0.5011 0.7087; H 0.4597 0.5073 0.7169; H 0.3625 0.1870 0.7219; H 0.4664 0.2887 0.6558; H 0.2849 0.3021 0.6366"}, "gas": {"Cu(C14H20O2)2": {"search": "The learned potential OrbMol-v2 relaxed 24 shaken starts, with any groups turned, and no other isomer tried. DFT relaxed the shape that it has in the crystal's start, and the potential's lowest. The first ended lower, by 1.5 kJ/mol.", "ligand_atoms_at_bonding_distance": "Cu has 4 O", "dipole_D": 0.0, "structure_Å": "Cu 0.000 0.000 0.000; O -1.445 0.726 -1.008; O 1.067 1.247 -0.970; O 1.445 -0.726 1.008; O -1.067 -1.247 0.970; C -1.363 3.329 -3.494; C 0.031 3.618 -3.472; C 1.363 -3.329 3.494; C -0.031 -3.618 3.472; C -1.064 1.666 -1.831; C 0.368 1.963 -1.809; C 1.064 -1.666 1.831; C -0.368 -1.963 1.809; C -1.958 2.367 -2.696; C 0.936 2.966 -2.652; C 1.958 -2.367 2.696; C -0.936 -2.966 2.652; C -4.204 2.933 -3.722; C -3.666 0.576 -3.113; C -4.052 2.306 -1.314; C 3.226 2.003 -3.007; C 2.801 4.384 -3.615; C 2.840 3.733 -1.208; C 4.204 -2.933 3.722; C 3.666 -0.576 3.113; C 4.052 -2.306 1.314; C -3.226 -2.003 3.007; C -2.801 -4.384 3.615; C -2.840 -3.733 1.208; C -3.453 2.053 -2.714; C 2.432 3.271 -2.624; C 3.453 -2.053 2.714; C -2.432 -3.271 2.624; H -1.977 3.909 -4.183; H 0.384 4.398 -4.147; H 1.977 -3.909 4.183; H -0.384 -4.398 4.147; H -3.843 2.779 -4.752; H -4.116 4.004 -3.478; H -5.273 2.673 -3.702; H -3.252 0.381 -4.115; H -4.745 0.351 -3.139; H -3.188 -0.105 -2.397; H -3.582 1.666 -0.555; H -5.133 2.092 -1.329; H -3.916 3.359 -1.018; H 3.036 1.183 -2.302; H 4.305 2.225 -3.000; H 2.953 1.665 -4.020; H 2.561 4.105 -4.653; H 3.885 4.570 -3.562; H 2.288 5.330 -3.380; H 2.642 2.954 -0.460; H 2.289 4.643 -0.923; H 3.917 3.966 -1.190; H 3.843 -2.779 4.752; H 4.116 -4.004 3.478; H 5.273 -2.673 3.702; H 3.252 -0.381 4.115; H 4.745 -0.351 3.139; H 3.188 0.105 2.397; H 3.582 -1.666 0.555; H 5.133 -2.092 1.329; H 3.916 -3.359 1.018; H -3.036 -1.183 2.302; H -4.305 -2.225 3.000; H -2.953 -1.665 4.020; H -2.561 -4.105 4.653; H -3.885 -4.570 3.562; H -2.288 -5.330 3.380; H -2.642 -2.954 0.460; H -2.289 -4.643 0.923; H -3.917 -3.966 1.190"}}}, "run_times": ["r²SCAN single point on a molecule, to choose its spin, in VASP, 2 runs (73 atoms): 224 to 254 s each on 32 vCPUs (AMD EPYC, Intel Xeon).", "rev-vdW-DF2 relaxation of a crystal and its cell in VASP (146 atoms): 1,714 s on 16 vCPUs (Intel Xeon).", "single points on a crystal, up to r²SCAN+rVV10, in VASP (146 atoms): 1,859 s on 16 vCPUs (Intel Xeon).", "single points on a crystal, up to PBE0, in VASP (146 atoms): 12,465 s on 32 vCPUs (AMD EPYC).", "rev-vdW-DF2 single point on a molecule in its crystal's shape, in VASP (73 atoms): 1,821 s on 32 vCPUs (Intel Xeon).", "a search of a molecule's shapes, with the learned potential OrbMol-v2 (73 atoms): 151 s on 8 vCPUs (AMD EPYC).", "rev-vdW-DF2 relaxation of a molecule in VASP, 2 runs (73 atoms): 2,622 to 6,715 s each on 32 vCPUs (AMD EPYC, Intel Xeon).", "single points on a molecule, up to r²SCAN+rVV10, in VASP (73 atoms): 4,026 s on 32 vCPUs (AMD EPYC).", "single points on a molecule, up to PBE0, in VASP (73 atoms): 5,730 s on 32 vCPUs (AMD EPYC)."]}